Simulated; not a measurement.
{"formula": "Sr3AgSbO6", "space_group": "R-3c", "property": "Mössbauer parameters", "of": {"nucleus": "121Sb"}, "method": {"name": "r²SCAN", "program": "dft", "known_error": "In our tests its isomer shifts missed 16 measured ones by 0.5 mm/s on average, and its quadrupole couplings missed 83 measured ones of various elements, three of them Sb's, by 10% in the median."}, "notes": ["The parameters are for atoms at rest. Velocities are for the γ ray of 37.13 keV. The coupling is eQVzz, for the ground level's tabulated quadrupole moment Q of −543 mb (Stone, IAEA, INDC(NDS)-0833, 2021).", "The isomer shift is against InSb, from the density at the nucleus by a straight line that is fitted to the measured shifts of 16 sites. In our tests that line put InSb itself at +0.47 mm/s, and not at zero. How well it ranks similar crystals hasn't been tested.", "Spin–orbit coupling is left out, which can move the gradients at and beside Sb. In our tests it moved some heavy elements' by next to nothing, and Bi's in Bi₂Se₃ by over half.", "The remaining notes are on the crystal's structure and ground state.", "r²SCAN puts Cu's and Ag's filled d levels too high, so such a compound's gap is typically 0.8 to 1.5 eV too narrow, and can close."], "structure": {"cell": {"a": 9.722, "c": 11.971}, "sites": [["Ag", "6a", 0, 0, 0.25], ["Sr", "18e", 0.348, 0, 0.25], ["Sb", "6b", 0, 0, 0], ["O", "36f", 0.0246, 0.1811, 0.4048]], "relaxed_in": "r²SCAN", "starting_structure": "a guess, made by putting other elements into another crystal's structure, and relaxing or resizing it with learned potentials"}, "values": {"sites": {"Sb": {"isomer_shift_mm_per_s": 7.67, "quadrupole_coupling_mm_per_s": -0.66, "Vzz_1e21_V_per_m2": 1.49, "asymmetry": 0, "Vzz_axis": "along c"}}}, "ground_state": {"method": "r²SCAN", "program": "dft", "energy_above_hull_meV_per_atom": 0, "magnetic_order": "none"}, "notes_on_the_results": {"notes": ["By Löwdin's projections, Sb's valence shell holds 0.96 s and 1.85 p electrons, of which the p orbital along the axis of Vzz holds 0.63 electrons, and the two across it 0.61 each on average. These counts move charge from anions to cations, so they compare only between sites with like neighbours, and to about 0.03 electron. In our tests an imbalance of under 0.2 electron followed the gradient poorly. In a few test crystals an s electron was worth about −19 mm/s of shift, and a p electron +1."]}, "run_times": {"this_property": ["r²SCAN single point with electric field gradients (22 atoms, 128 k-points): 19 s on 4 vCPUs (AMD EPYC).", "r²SCAN single point (22 atoms, 128 k-points): 28 s on 4 vCPUs (AMD EPYC).", "Together these used 3.1 vCPU-minutes."]}}